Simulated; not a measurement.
{"formula": "YTiO3", "space_group": "Pnma", "property": "refractive index and optical absorption", "method": {"name": "r²SCAN+U by independent particles, moved to HSE06's gap, without excitons, local fields, phonons or spin–orbit coupling", "program": "dft", "known_error": "We have no test on magnets, and in our tests on 54 other crystals with direct gaps over 1.2 eV, it missed the refractive index measured below the gap by 3% on average."}, "notes": ["In a magnet one shift for all transitions is crude, and those within an ion's own shell, which colour many such crystals, are missing.", "HSE06 can hold up moments and open a false gap in a compound that is really a metal, as many with one d electron or a mixed valence are.", "The onsets share the error of HSE06's gap. In our tests on seven magnetic oxides of Ti or V, HSE06's gap was 0.9 to 2.2 eV wider than the measured one.", "Coordinates of k are in the reciprocal axes of the conventional cell.", "The remaining notes are on the crystal's structure and ground state.", "r²SCAN+U can choose the wrong magnetic order, or give one to a crystal that really has none.", "A U can give moments to a compound with one d electron that really has none, as it does the metal SrVO₃, and VO₂, whose ions really pair."], "caution": "The crystal's structure or ground state is in some doubt; see the notes after the results.", "structure": {"cell": {"a": 5.725, "b": 7.613, "c": 5.332}, "sites": [["Y", "4c", 0.0749, 0.25, 0.4768], ["Ti", "4a", 0, 0, 0], ["O", "4c", 0.4553, 0.25, 0.625], ["O", "8d", 0.1894, 0.5585, 0.6903]], "relaxed_in": "r²SCAN+U (U = 1.4 eV on Ti)", "starting_structure": "a measured one from the Crystallography Open Database"}, "values": {"refractive_index_at_long_wavelengths": 2.21, "electronic_permittivity": 4.89, "refractive_index_at_589_nm": 2.43, "refractive_index_at_589_nm_by_polarisation": {"along a": 2.5, "along b": 2.27, "along c": 2.51}, "birefringence_at_long_wavelengths": 0.099, "birefringence_at_589_nm": 0.236, "abbe_number": null, "onset_of_direct_absorption_at_1_per_μm_eV": 2.38, "onset_above_band_gap_eV": 0.22, "onset_of_direct_absorption_at_10_per_μm_eV": 2.54, "direct_absorption_at_589_nm_per_μm": 0, "efficiency_of_an_ideal_solar_cell_0.5_μm_thick_by_direct_absorption_percent": 13.0}, "measured": ["Measured: electronic permittivity 4.1 (along a, 25 K, far-infrared ellipsometry).", "Measured: electronic permittivity 3.5 (along c, 25 K, far-infrared ellipsometry).", "Measured: electronic permittivity 4 (along a, 25 K, far-infrared ellipsometry)."], "ground_state": {"method": "r²SCAN+U", "program": "dft", "energy_above_hull_meV_per_atom": 0, "magnetic_order": "ferromagnetic"}, "notes_on_the_results": {"notes": ["Every transition is moved up by 0.96 eV, which makes the least direct gap 2.22 eV, as in HSE06. The band gap in HSE06 is 2.16 eV, and without phonons nothing is absorbed between the two.", "The transition across r²SCAN+U's least direct gap, at a point near k = (0, 0.08, 0), is forbidden or nearly so: its Kane energy 2|p|²/m is under 0.01 eV. No transition at that point up to 3.0 eV higher has a mean Kane energy of 1 eV.", "Some polarisation reaches 1 per μm at 2.37 eV, and at 2.49 eV all of them do, a spread of 0.13 eV. By axis, it is first reached at 2.40 eV along a, 2.49 eV along b and 2.37 eV along c.", "Up to 9 eV, the mean ε₂, smoothed, has peaks of 4.0 at 2.8 eV, 1.3 at 4.8 eV, 1.1 at 5.6 eV and 4.3 at 6.9 eV.", "The mean index rises by 0.3936 from 656 to 486 nm, for an Abbe number of 3.6, which doesn't count, since the crystal absorbs at or near those wavelengths.", "Sunlight (AM1.5G) offers 11.3 mA/cm² above the band gap of 2.16 eV, of which a film 500 nm thick on a mirror, with no reflection at its front, absorbs 7.6. With only the radiative loss of a perfect absorber with that gap, a film's efficiency would be 13.0%.", "The remaining notes are on the crystal's structure and ground state.", "Learned potentials relaxed some other structures of this formula and put them higher, and DFT didn't calculate them, so one may still be lower."]}, "run_times": {"this_property": ["HSE06 single point with band energies (20 atoms, 36 k-points, bands at 2 k-points, spin-polarised): 2.9 min on 16 vCPUs (AMD EPYC).", "r²SCAN+U single point with independent-particle optics, 2 runs (20 atoms, 200 k-points, spin-polarised): 59 s (1 k-point for the optics, 66 empty bands) and 12 min (94 empty bands) on 16 vCPUs (AMD EPYC).", "Together these used 4.2 vCPU-hours."]}}